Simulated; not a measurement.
{"formula": "SrPtRuO6", "space_group": "P312", "property": "orbital make-up of the electronic states", "method": {"name": "r²SCAN, with Löwdin's projections of the states", "program": "our DFT code", "known_error": "In our tests on 61 crystals, our DFT code and VASP agreed within 0.05 eV on a centre and 1 point on a share nine times in ten, but another choice of orbitals often changes a share by 10 to 60% of itself, and typically moves a centre by 0.1 eV, or by 0.3 for an early metal's d and 0.7 for a metal's p."}, "notes": ["Our DFT code projects the states on free atoms' orbitals, made orthogonal by Löwdin's method, and our own script averages over energy, so counts and shares are approximate.", "A shell's centre is the mean energy of the middle 80% of its filled states, over all its element's atoms, and its marks are the means around their 10% and 90% points. Its count includes its share of the bonds, so a formally empty shell has one too.", "What a shell has below the lowest energy that is counted, as in the 2s bands of N, O and F, is left out, so its count can be short.", "Energies are from the Fermi level, and states are counted down to −12 eV. A shell may have gaps between its marks, so its centre is a mean and needn't be a level. Weight in a distant band can pull a mark far out, and the centre too.", "Densities of states are of both spins, and are converged to about 5%, except beside narrow peaks and in dips. Those at the Fermi level are averaged over about 0.1 eV, so beside a steep edge they take in its tail.", "The rest of the states lies in shells that aren't named, such as most elements' outer s, or in no orbital, as between the atoms. Most metals' empty p shells aren't projected on, so their neighbours' counts and shares take in part of that weight.", "The empty d shell of Sr is projected on for the shares, and not for the counts.", "The d shell of Sr is wide enough to take in part of the neighbours' states, so its weight at the Fermi level can be too high.", "These states are calculated without spin–orbit coupling, which would split Pt 5d.", "The remaining notes are on the crystal's structure and ground state.", "Without a U, r²SCAN can turn an insulating oxide or halide with moments into a metal.", "The magnetic orders were compared without spin–orbit coupling, which is strong on Ru, and can change which is lowest.", "r²SCAN can give a metal moments that are too large, or that the real one lacks, and can choose the wrong order."], "caution": "The crystal's structure or ground state is in some doubt; see the notes after the results.", "values": {"filled_shells": {"Pt 5d": {"electrons_per_atom": 7.4, "centre_eV": -4.38, "lower_mark_eV": -7.0, "upper_mark_eV": -0.6}, "Ru 4d": {"electrons_per_atom": 5.5, "centre_eV": -4.54, "lower_mark_eV": -7.0, "upper_mark_eV": -0.7}, "O 2p": {"electrons_per_atom": 4.9, "centre_eV": -3.58, "lower_mark_eV": -6.6, "upper_mark_eV": -1.1}}, "states_at_the_fermi_level_per_eV_per_atom": 0.46, "mean_states_per_eV_per_atom_in_ranges_from_the_fermi_level": {"−1.5 to 0 eV": 0.51, "−0.3 to 0 eV": 0.43, "0 to 0.3 eV": 0.33, "0 to 1.5 eV": 0.3}, "shares_at_the_fermi_level_percent": {"O 2p": 54, "Ru 4d": 24, "Pt 5d": 17, "Sr 4d": 1, "the rest": 4}, "states_at_the_fermi_level_per_eV_per_atom_of_its_element": {"Sr 4d": 0.061, "Pt 5d": 0.71, "Ru 4d": 0.98, "O 2p": 0.37}}, "structure": {"cell": {"a": 5.238, "c": 5.268}, "sites": [["Sr", "1a", 0, 0, 0], ["Pt", "1d", "1/3", "2/3", 0.5], ["Ru", "1f", "2/3", "1/3", 0.5], ["O", "6l", 0.381, 0.0072, 0.2985]], "relaxed_in": "r²SCAN", "starting_structure": "a calculated one from the Alexandria database"}, "ground_state": {"method": "r²SCAN", "program": "our DFT code", "energy_above_hull_meV_per_atom": 34, "magnetic_order": "ferromagnetic"}, "notes_on_the_results": {"notes": ["Within 1.5 eV of the Fermi level the density of states, per eV and atom and averaged over about 0.1 eV, is highest (1.02) at +1.05 eV. It stays above half of that from +0.93 to +1.23 eV. Unaveraged, it is under 0.002, as in a gap or a very light band, from about +0.43 to +0.73 eV.", "The remaining notes are on the crystal's structure and ground state.", "The Ru ions lie on a symmetry axis and, by a rough count from the net moment, may have their d level partly filled. Uniform strains that split it led to no clearly lower state, but no run started from a Jahn–Teller distortion that alternates from ion to ion. So r²SCAN could have missed a gap that needs such a distortion, or an order of the orbitals or charges."]}, "run_times": {"this_property": ["Our DFT code, r²SCAN single point with density of states, 2 runs (9 atoms, 448 k-points, 2,925-point k-mesh for the density of states, spin-polarised): 41 to 44 s each on 16 vCPUs (AMD EPYC).", "Of these, the runs added for the analysis of the shells (methods run: r²SCAN) used 12 vCPU-minutes.", "Of these, the runs added for the analysis of the Fermi level (methods run: r²SCAN) used 11 vCPU-minutes.", "A calculation may also rest on runs that weren't added for it."]}}